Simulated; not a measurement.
{"formula": "Cd3BeSe4", "space_group": "P-43m", "property": "electronic permittivity and Born charges", "method": {"name": "HSE06 perturbation theory, with the ions held, on the structure from r²SCAN+rVV10", "program": "dft", "known_error": "In our tests of HSE06 on 19 crystals without moments, the electronic permittivity was typically 2% from the measured one, and at worst 35% too low."}, "notes": ["The indices and the reflectance, at normal incidence, hold well below the gap and above the vibrations, and the polarisability is by Clausius and Mossotti's relation.", "Tensors have x along a and y in the plane of a and b, and a Born tensor is that of the atom at its site's listed position, with a row for each direction of the field.", "The structure's stability wasn't tested in HSE06.", "The remaining notes are on the crystal's structure and ground state.", "The gap in r²SCAN+rVV10 is typically 20 to 30% too narrow, by our tests."], "values": {"electronic_permittivity": 6.03, "refractive_index": 2.46, "principal_refractive_indices": [2.456, 2.456, 2.456], "birefringence": 0.0, "reflectance_below_the_gap": 0.177, "electronic_polarisability_Å3_per_formula_unit": 30.0, "electronic_permittivity_tensor": [[6.03, 0, 0], [0, 6.03, 0], [0, 0, 6.03]], "born_charges_e": [{"site": "Cd", "mean": 2.18, "tensor": [[1.78, 0, 0], [0, 2.37, 0], [0, 0, 2.37]]}, {"site": "Be", "mean": 1.75}, {"site": "Se", "mean": -2.07, "tensor": [[-2.07, -0.14, -0.14], [-0.14, -2.07, -0.14], [-0.14, -0.14, -2.07]]}]}, "structure": {"cell": {"a": 5.855}, "sites": [["Cd", "3c", 0, 0.5, 0.5], ["Be", "1a", 0, 0, 0], ["Se", "4e", 0.2238, 0.2238, 0.2238]], "relaxed_in": "r²SCAN+rVV10", "starting_structure": "a calculated one from the Alexandria database"}, "ground_state": {"method": "r²SCAN+rVV10", "program": "dft", "energy_above_hull_meV_per_atom": 37, "magnetic_order": "none"}, "run_times": {"this_property": ["HSE06 single point (8 atoms, 3×3×3 k-mesh): 13 s on 16 vCPUs (AMD EPYC).", "HSE06 DFPT permittivity and Born charges with their ground state (8 atoms, 3×3×3 k-mesh, 10×10×10 k-mesh for the field's response in a reduced basis, 2×2×2 k-mesh for the exact exchange in that response): 7.0 min on 16 vCPUs (AMD EPYC).", "Together these used 1.9 vCPU-hours."]}}